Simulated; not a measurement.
{"formula": "Ca2ScTaO6", "space_group": "P2_1/c", "property": "electric field gradients and quadrupole couplings", "method": {"name": "r²SCAN", "program": "dft", "known_error": "In our tests on 74 crystals, 83 quadrupole couplings of various elements lay typically 10% from the measured ones, and within 25% four times in five, though small ones can be far off."}, "notes": ["The gradients are for atoms at rest. Vzz is the tensor's principal value of largest size. A coupling is the size of eQVzz/h, for the isotope's tabulated quadrupole moment Q (Stone, IAEA, INDC(NDS)-0833, 2021). A site's number counts its element's sites in the structure's order.", "Spin–orbit coupling is left out, which can move the gradients at and beside Ta. In our tests it moved some heavy elements' by next to nothing, and Bi's in Bi₂Se₃ by over half.", "The remaining notes are on the crystal's structure and ground state.", "In a wide-gap oxide of Ti, V, Nb, Ta, Mo or W, the gap in r²SCAN is typically 0 to 15% below the measured edge of absorption, by our tests."], "caution": "Some of these results are doubtful; see the notes after them.", "structure": {"cell": {"a": 5.487, "b": 5.655, "c": 9.586, "beta": 124.97}, "sites": [["Ca", "4e", 0.2612, 0.0507, 0.7486], ["Sc", "2a", 0, 0, 0], ["Ta", "2d", 0.5, 0, 0.5], ["O", "4e", 0.1598, 0.0337, 0.2573], ["O", "4e", 0.2576, 0.6964, 0.0492], ["O", "4e", 0.3601, 0.2108, 0.0536]], "relaxed_in": "r²SCAN", "starting_structure": "a calculated one from the Materials Project"}, "values": {"sites": {"Ca": {"Vzz_1e21_V_per_m2": -2.33, "asymmetry": 0.2, "isotope": "43Ca", "quadrupole_coupling_size_MHz": 2.3, "highest_NQR_line_MHz": 0.491}, "Sc": {"Vzz_1e21_V_per_m2": 0.63, "asymmetry": 0.9, "Vzz_axis": "at 51° to its shortest bond (to O)", "isotope": "45Sc", "quadrupole_coupling_size_MHz": 3.37, "highest_NQR_line_MHz": 0.661}, "Ta": {"Vzz_1e21_V_per_m2": 4.44, "asymmetry": 0.98, "isotope": "181Ta", "quadrupole_coupling_size_MHz": 340, "highest_NQR_line_MHz": 65.4}, "O1": {"Vzz_1e21_V_per_m2": -0.63, "asymmetry": 0.7, "isotope": "17O", "quadrupole_coupling_size_MHz": 0.389, "highest_NQR_line_MHz": 0.108}, "O2": {"Vzz_1e21_V_per_m2": -1.06, "asymmetry": 0.78, "isotope": "17O", "quadrupole_coupling_size_MHz": 0.655, "highest_NQR_line_MHz": 0.18}, "O3": {"Vzz_1e21_V_per_m2": -1.22, "asymmetry": 0.39, "isotope": "17O", "quadrupole_coupling_size_MHz": 0.754, "highest_NQR_line_MHz": 0.22}}}, "ground_state": {"method": "r²SCAN", "program": "dft", "energy_above_hull_meV_per_atom": 0, "magnetic_order": "none"}, "notes_on_the_results": {"notes": ["Where the asymmetry is near 1, Vzz's sign and axis say little."]}, "run_times": {"this_property": ["r²SCAN single point with electric field gradients (20 atoms, 150 k-points): 8 s on 16 vCPUs (AMD EPYC)."]}}